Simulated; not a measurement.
{"formula": "BaCa2Ga2Al2", "space_group": "R-3m", "property": "Bader charges", "method": {"name": "r²SCAN, with Bader's analysis of the density", "program": "our DFT code", "known_error": "In our tests on over 100 crystals, our DFT code's and VASP's mean charges of an element differed by 0.01 e in the median, and by about 0.3 e at most, in perchlorates, where our DFT code's match a calculation with all the electrons."}, "notes": ["A Bader charge is not an oxidation state: in a salt it's usually smaller, and in an alloy it also counts how the atoms share the space.", "Our own script averages the atoms' charges, and gives any maximum of the density on a bond between two like atoms of a non-metal or metalloid to those atoms.", "Electrons between the atoms, as in an electride, count as an atom's unless the density has a maximum there."], "values": {"mean_charges_e": {"Ba": 1.18, "Ca": 1.24, "Ga": -2.04, "Al": 0.21}, "mean_basin_volumes_Å3": {"Ba": 31.2, "Ca": 16.5, "Ga": 38.5, "Al": 24.7}}, "structure": {"cell": {"a": 4.563, "c": 31.697}, "sites": [["Ba", "3a", 0, 0, 0], ["Ca", "6c", 0, 0, 0.1327], ["Ga", "6c", 0, 0, 0.2476], ["Al", "6c", 0, 0, 0.4121]], "relaxed_in": "r²SCAN", "starting_structure": "a calculated one from the Alexandria database"}, "ground_state": {"method": "r²SCAN", "program": "our DFT code", "energy_above_hull_meV_per_atom": 66, "magnetic_order": "none"}, "run_times": {"this_property": ["Our DFT code, r²SCAN single point with Bader charges (7 atoms, 578 k-points): 28 s on 4 vCPUs (Intel Xeon)."]}}